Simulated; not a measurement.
{"formula": "Ba3Ag2Si4", "space_group": "C2/m", "property": "orbital make-up of the electronic states", "method": {"name": "r²SCAN, with Löwdin's projections of the states", "program": "our DFT code", "known_error": "In our tests on 61 crystals, our DFT code and VASP agreed within 0.05 eV on a centre and 1 point on a share nine times in ten, but another choice of orbitals often changes a share by 10 to 60% of itself, and typically moves a centre by 0.1 eV, or by 0.3 for an early metal's d and 0.7 for a metal's p."}, "notes": ["Our DFT code projects the states on free atoms' orbitals, made orthogonal by Löwdin's method, and our own script averages over energy, so counts and shares are approximate.", "A shell's centre is the mean energy of the middle 80% of its filled states, over all its element's atoms, and its marks are the means around their 10% and 90% points. Its count includes its share of the bonds, so a formally empty shell has one too.", "Energies are from the Fermi level, and states are counted down to −12 eV, or −17 for Ba 5p and Si 3p. A shell may have gaps between its marks, so its centre is a mean and needn't be a level. Weight in a distant band can pull a mark far out, and the centre too.", "Densities of states are of both spins, and are converged to about 5%, except beside narrow peaks and in dips. Those at the Fermi level are averaged over about 0.1 eV, so beside a steep edge they take in its tail.", "The rest of the states lies in shells that aren't named, such as most elements' outer s, or in no orbital, as between the atoms. Most metals' empty p shells aren't projected on, so their neighbours' counts and shares take in part of that weight.", "The empty d shell of Ba is projected on for the shares, and not for the counts.", "The d shell of Ba is wide enough to take in part of the neighbours' states, so its weight at the Fermi level can be too high.", "These states are calculated without spin–orbit coupling, which would split Ba 5p."], "caution": "The crystal's structure or ground state is in some doubt; see the notes after the results.", "values": {"filled_shells": {"Ba 5p": {"electrons_per_atom": 6.0, "centre_eV": -13.64, "lower_mark_eV": -13.9, "upper_mark_eV": -13.1}, "Ag 4d": {"electrons_per_atom": 9.8, "centre_eV": -5.13, "lower_mark_eV": -5.8, "upper_mark_eV": -4.3}, "Si 3p": {"electrons_per_atom": 3.5, "centre_eV": -2.3, "lower_mark_eV": -6.5, "upper_mark_eV": -0.4}}, "states_at_the_fermi_level_per_eV_per_atom": 0.55, "mean_states_per_eV_per_atom_in_ranges_from_the_fermi_level": {"−1.5 to 0 eV": 0.52, "−0.3 to 0 eV": 0.52, "0 to 0.3 eV": 0.47, "0 to 1.5 eV": 0.42}, "shares_at_the_fermi_level_percent": {"Si 3p": 46, "Ba 5d": 40, "Ag 4d": 3, "the rest": 10}, "states_at_the_fermi_level_per_eV_per_atom_of_its_element": {"Ba 5d": 0.67, "Ag 4d": 0.08, "Si 3p": 0.58}}, "structure": {"cell": {"a": 12.593, "b": 4.271, "c": 9.145, "beta": 94.71}, "sites": [["Ba", "2a", 0, 0, 0], ["Ba", "4i", 0.3328, 0, 0.3323], ["Ag", "4i", 0.3896, 0, 0.723], ["Si", "4i", 0.0493, 0, 0.398], ["Si", "4i", 0.2783, 0, 0.9454]], "relaxed_in": "r²SCAN", "starting_structure": "a calculated one from the Alexandria database"}, "ground_state": {"method": "r²SCAN", "program": "our DFT code", "energy_above_hull_meV_per_atom": 67, "magnetic_order": "ferromagnetic", "kind_of_order_is_decided_in_this_method": false}, "notes_on_the_results": {"notes": ["Within 1.5 eV of the Fermi level the density of states, per eV and atom and averaged over about 0.1 eV, is highest (0.76) at the lower end of that range. Within 1.5 eV of the Fermi level it is lowest (0.27) at +0.35 eV.", "The remaining notes are on the crystal's structure and ground state.", "The magnetic order is undecided, since no order with opposed spins was tried. DFT often gives a metal weak moments that the real one lacks, so this one's may not be real."]}, "run_times": {"this_property": ["Our DFT code, r²SCAN single point with density of states, 2 runs (9 atoms, 324 k-points, 2,048-point k-mesh for the density of states, spin-polarised): 68 to 84 s each on 16 vCPUs (AMD EPYC).", "Of these, the runs added for the analysis of the shells (methods run: r²SCAN) used 22 vCPU-minutes.", "Of these, the runs added for the analysis of the Fermi level (methods run: r²SCAN) used 18 vCPU-minutes.", "A calculation may also rest on runs that weren't added for it."]}}